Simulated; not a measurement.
{"formula": "Mg2AgZnGa", "space_group": "P2_1/m", "property": "optical response and colour of a metal", "method": {"name": "r²SCAN", "program": "dft", "known_error": "In our tests on 21 metals, its reflectance near 633 nm missed the measured one by 4 percentage points in the median, but by 19 to 28 in copper, TiN and AuAl₂, and in an earlier test by 38 in VN."}, "notes": ["The spectrum is that of independent particles, without local fields or spin–orbit coupling. The free electrons' damping isn't calculated, but taken as 0.1 eV. The transitions between bands are smeared by 0.1 eV, and their lifetimes, which would smooth peaks and dips, are left out.", "A reflectance is a flat surface's at normal incidence, and the colour is that of its mirror reflection in daylight. They and ε are means over polarisations. The film is free-standing and has that mean ε, and the sunlight is AM1.5G. The sphere is far smaller than the wavelength, and a value for a range is a mean over photon energy. The dip is the lowest clear local minimum from 390 to 750 nm, and its place is only rough.", "r²SCAN puts the filled d bands of Ag too high, so any transitions from them begin too low, in a true metal by some tenths of an eV.", "The lowest plasmon is taken as the first energy at which ε₁ rises through zero with an ε₂ under 2, or under 5 if that zero is sharp. The strongest peak of energy loss can lie far higher. Over 8 eV ε₁ often grazes zero, so the plasmon can be many eV wide, and another zero could have counted. Its energy hasn't been tested against measurement."], "values": {"unscreened_plasma_energy_of_free_electrons_eV": 5.76, "least_unscreened_plasma_energy_over_polarisations_eV": 4.8, "polarisation_of_plasmon_and_onset": "in the direction in which the crystal conducts best", "lowest_plasmon_eV": 11.7, "interband_onset_eV": null, "reflectance_percent": {"450 nm": 75, "550 nm": 72, "633 nm": 71, "650 nm": 71}, "permittivity_at_633_nm": {"ε1": -16, "ε2": 28}, "dip_in_reflectance": {"wavelength_nm": 660, "reflectance_percent": 71}, "interband_ε2": {"0.5 eV": 71, "0.75 eV": 74, "1 eV": 60, "1.25 eV": 45, "1.5 eV": 38, "2 eV": 27, "3 eV": 12, "5 eV": 2.1}, "plasmonic_quality_−ε1/ε2_at_633_nm": 0.56, "colour_CIELAB": {"L*": 88, "a*": 0, "b*": -2, "C*": 2}, "sunlight_absorbed_by_an_opaque_piece_percent": 26, "daylight_through_a_10_nm_film_percent": 14, "width_of_hyperbolic_range_eV": 0.0, "absorption_of_a_small_sphere_in_water_um2_per_um3": {"400 to 700 nm": 9.1, "700 to 1350 nm": 2.9}, "mean_interband_ε2_from_800_to_2500_nm": 58}, "structure": {"cell": {"a": 6.419, "b": 4.293, "c": 6.887, "beta": 107.81}, "sites": [["Mg", "2e", 0.0348, 0.25, 0.1832], ["Mg", "2e", 0.6127, 0.25, 0.375], ["Ag", "2e", 0.6768, 0.25, 0.8007], ["Zn", "2e", 0.0435, 0.25, 0.6023], ["Ga", "2e", 0.3337, 0.25, 0.9468]], "relaxed_in": "r²SCAN", "starting_structure": "a calculated one from the Alexandria database"}, "ground_state": {"method": "r²SCAN", "program": "dft", "energy_above_hull_meV_per_atom": 59, "magnetic_order": "none"}, "notes_on_the_results": {"notes": ["The free electrons' plasma energy is 5.76 eV (6.2 along b, 6.1 perpendicular to the bc plane and 4.8 along c). The plasmon is given for light polarised in the direction in which the crystal conducts best. With the transitions between bands, the lowest plasmon lies at 11.70 eV, where that polarisation's ε₁ rises through zero and ε₂, with the free electrons' part, is 0.67.", "For light polarised in the direction in which the crystal conducts best, the ε₂ of the transitions between bands is already over 1 at 0.3 eV, the lowest energy that is looked at, so no onset is given. A clear window, in which it stays under 1 just above the plasmon, is looked for only where the plasmon lies under 5 eV.", "At 633 nm, by axis, ε is −25 + 24i at 3° from a, −13 + 33i nearly perpendicular to the ab plane and −8.9 + 27i along b. Depending on the polarisation, the reflectance runs from 65 to 78%, a contrast of 13 points.", "The absorption of a small sphere of it in water has no strong, clear peak between 0.5 and 5 eV, but rises to 174 μm² per μm³ by 5 eV. The sphere's plasmon needs ε₁ near −3.5 and a small ε₂."]}, "run_times": {"this_property": ["r²SCAN single point with independent-particle optics (10 atoms, 320 k-points, 80-point k-mesh for the optics, 120 bands, k·p interpolation between the k-points): 1.9 min on 4 vCPUs (AMD EPYC)."]}}